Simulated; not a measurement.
{"formula": "In6Sn", "space_group": "R-3", "property": "relaxed structure and formation energy", "method": {"name": "r²SCAN", "program": "dft", "known_error": "On alloys and other crystals with few anions or none in our tests, it missed measured formation enthalpies by 0.05 eV per atom and volumes by 1.5% on average. Its competing phases and elements may have used any of our builds. Put on one zero, their energies agreed within 0.13 meV per atom in nine of ten, but about one magnetic run in fifty ended in another state."}, "notes": ["The hull is built from a list of measured and predicted phases of these elements, in the same method. Most of those were relaxed by a learned potential and then loosely by DFT, which in a few left the potential's cell as it was.", "The states at the Fermi level are averaged over about 0.1 eV.", "The formation energy is relative to tetragonal In and grey Sn.", "Our list of phases has no other structure of this formula, so none was compared.", "r²SCAN puts grey tin, the reference for Sn, about 0.1 eV per atom too far below white tin, the metal (against the real difference in Mehl et al., arXiv:2010.07168). So a metal's formation energy can be about 0.1 eV too high for each Sn atom, as our fit to measured intermetallics also finds, with a wide scatter. That changes its energy above the hull only where elemental Sn is a competing phase."], "caution": "Some of these results are doubtful; see the notes after them.", "values": {"formation_energy_eV_per_atom": 0.02, "energy_above_hull_meV_per_atom": 37, "cohesive_energy_eV_per_atom": 2.5, "band_gap_eV": 0.0, "states_at_fermi_level_per_eV_per_atom": 0.43, "unenhanced_sommerfeld_coefficient_mJ_per_K2_per_mol_of_atoms": 1.01, "density_g_per_cm3": 7.12, "volume_Å3_per_atom": 26.91, "magnetic_order": "none", "formation_energy_with_spin_orbit_eV_per_atom": 0.02, "band_gap_with_spin_orbit_eV": 0.0, "states_at_fermi_level_with_spin_orbit_per_eV_per_atom": 0.43, "dimensions_of_bonding": 3, "is_polar": false, "nearest_neighbours_Å": {"In–In": 3.07, "Sn–Sn": 3.07}, "neighbours": {"In": "9 In (7 at 3.07 to 3.26 and 2 at 3.72 Å) and 1 Sn at 3.23 Å", "Sn": "2 Sn at 3.07 Å and 6 In at 3.23 Å"}, "lowest_mixture_of_other_formulas": [{"formula": "In", "space_group": "Cmce", "share_of_atoms": 0.857, "formation_energy_eV_per_atom": -0.019, "lies_below_the_elements_reference": true, "structure_is_by_analogy": true}, {"formula": "Sn", "share_of_atoms": 0.143}], "energy_above_that_mixture_meV_per_atom": 37}, "structure": {"cell": {"a": 14.569, "c": 3.075}, "sites": [["In", "18f", 0.0478, 0.2416, 0.958], ["Sn", "3a", 0, 0, 0]], "relaxed_in": "r²SCAN", "before_relaxation": {"source": "a calculated one from the Alexandria database", "space_group": "R-3", "cell": {"a": 14.481, "c": 3.188}, "sites": [["In", "18f", 0.0434, 0.2365, 0.7648], ["Sn", "3a", 0, 0, 0]]}}, "notes_on_the_results": {"notes": ["DFT reaches this structure both by itself and after a learned potential has taken the relaxation's first steps. No distortion of lower symmetry was looked for, except any that an order of spins or orbitals brings, so the crystal may be unstable against one.", "The values with spin–orbit coupling rest on a further run, with no atom moved. All the others leave it out. The coupling's change in the states at the Fermi level is only rough, above all near a band's edge, since its tetrahedra aren't corrected for the bands' curvature.", "The crystal's relaxation moved far from the starting structure.", "No moments survive from a start with parallel spins."]}, "run_times": {"relaxation_and_ground_state": ["The learned potential PET-MAD, first guess at the structure, which DFT may not use (7 atoms): 11 s on 4 vCPUs (Intel Xeon).", "r²SCAN single point, 8 runs (7 atoms): from 8 s (56 k-points, spin-polarised) to 16 s (625 k-points) on 4 vCPUs (AMD EPYC), summing to 92 s.", "r²SCAN relaxation, 4 runs (7 atoms): from 9 s (224 k-points, 7 steps) to 17 s (625 k-points, 6 steps) on 16 vCPUs (AMD EPYC), summing to 48 s.", "r²SCAN relaxation (7 atoms, 80 k-points, 8 steps): 16 s on 4 vCPUs (AMD EPYC).", "r²SCAN single point with band energies (7 atoms, 270 k-points, bands at 242 k-points): 12 s on 16 vCPUs (AMD EPYC).", "r²SCAN single point with density of states (7 atoms, 108 k-points, 864-point k-mesh for the density of states): 8 s on 16 vCPUs (AMD EPYC).", "r²SCAN+SOC single point with density of states (7 atoms, 108 k-points, 864-point k-mesh for the density of states): 20 s on 16 vCPUs (AMD EPYC).", "Together these used 31 vCPU-minutes."]}}